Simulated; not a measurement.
{"series": "A molecule breaks one of a surface atom's bonds (the etchant: HF; the proton's relay: none; the surface: amorphous Si₃N₄ with 4.3 NH₂ and 4.3 NH per nm²; the site: 3; the bond: to *N (a back bond); the atom's bonds to the solid: 3)", "what_changes": "the atom's end groups", "about": "These values are gathered from the members' own records, and the series may have further members that aren't given here. A pair of members is compared in the methods that have both. The methods disagree on it if two put it in opposite orders, each by more than any stated margin, and it's otherwise too close to tell if one is within that margin. Signs are counted likewise. A percentage is null where the mean size is within the margin. Agreement between methods doesn't show that they're right.", "quantities": [{"quantity": "the barrier from the lowest earlier minimum on the surface to the saddle, in eV", "methods_and_checks": ["Plane-wave PAW DFT on slabs in VASP 6.6.1, with no zero-point terms. A learned potential proposed the structures, r²SCAN+rVV10 converged them, and any other method is a single point on those. Where 17 saddles from the same search were set against experiments, mostly for small molecules on silicon and metals, r²SCAN+rVV10's energy from the gas was off by 0.38 eV on average (70% of their mean size), and too low in 16. Against seven measured activation energies of eliminations from silanes, halodisilanes and germanes in the gas, r²SCAN+rVV10 with zero-point terms was off by 0.18 eV on average (8%), and missed our mark on the changes between like reactions (0.28 eV off, or about 100% of their mean size). On those molecules ωB97M-V (7%) and CCSD(T) (5%) met our marks. The highest step of one atom's removal didn't predict the measured activation energies of eight whole etches of Si and SiO₂, and missed our mark. Three of those, all by halogens or their atoms, had a stage for which no path to a stable product was found, and the other five were off by 0.8 eV on average (about 80%). These checks, and any counts of repeated searches, are from calculations in our DFT code, another code. The quickest 26 of 28 steps that were searched afresh in both codes had the same sort of outcome, though in one a search found only a part of the path. Their r²SCAN+rVV10 barriers and other energies differed by a mean 0.018 eV (under 2%), and by at most 0.05 eV but for two reaction energies (0.13 and 0.28 eV), whose searches probably found different products. The other 2 weren't compared. RPBE has no dispersion term, so can put a state that dispersion binds, as it does a large adsorbed molecule, far too high. The methods' agreement is therefore also counted without it."], "members": [{"member": "(NH₂)", "note": "Its own record lists a doubt. A proton is held on the way by the surface's own N, so the surface helps this path as a base or a relay would. The proton goes by way of the NH₂ on the reacting atom itself. ", "r²SCAN+rVV10": 1.31, "HSE06-D3(BJ)": 1.38, "rev-vdW-DF2": 1.37, "RPBE": 1.53}, {"member": "F", "note": "Its own record lists a doubt. In its adsorbed complex a proton is shared or has passed to a base.", "r²SCAN+rVV10": 2.02, "HSE06-D3(BJ)": 2.12, "rev-vdW-DF2": 1.97, "RPBE": 2.08}], "agreement": {"margin": 0.03, "all methods but RPBE": {"on_each_member's_sign": {"agree": 2, "disagree": 0}, "on_each_pair's_order": {"agree": 1, "disagree": 0}}, "all methods": {"on_each_member's_sign": {"agree": 2, "disagree": 0}, "on_each_pair's_order": {"agree": 1, "disagree": 0}}, "HSE06-D3(BJ) against r²SCAN+rVV10": {"on_each_member's_sign": {"agree": 2, "disagree": 0}, "on_each_pair's_order": {"agree": 1, "disagree": 0}, "mean_difference": 0.085, "mean_absolute_difference_as_percent_of_the_mean_size": 5.1, "mean_absolute_difference_in_changes_between_members_as_percent_of_their_mean_size": 4.2}, "rev-vdW-DF2 against r²SCAN+rVV10": {"on_each_member's_sign": {"agree": 2, "disagree": 0}, "on_each_pair's_order": {"agree": 1, "disagree": 0}, "mean_difference": 0.005, "mean_absolute_difference_as_percent_of_the_mean_size": 3.3, "mean_absolute_difference_in_changes_between_members_as_percent_of_their_mean_size": 15.5}, "RPBE against r²SCAN+rVV10": {"on_each_member's_sign": {"agree": 2, "disagree": 0}, "on_each_pair's_order": {"agree": 1, "disagree": 0}, "mean_difference": 0.14, "mean_absolute_difference_as_percent_of_the_mean_size": 8.4, "mean_absolute_difference_in_changes_between_members_as_percent_of_their_mean_size": 22.5}}}, {"quantity": "the largest rise on the whole way from the reactants to the products, any desorption included, in eV", "methods_and_checks": ["Plane-wave PAW DFT on slabs in VASP 6.6.1, with no zero-point terms. A learned potential proposed the structures, r²SCAN+rVV10 converged them, and any other method is a single point on those. Where 17 saddles from the same search were set against experiments, mostly for small molecules on silicon and metals, r²SCAN+rVV10's energy from the gas was off by 0.38 eV on average (70% of their mean size), and too low in 16. Against seven measured activation energies of eliminations from silanes, halodisilanes and germanes in the gas, r²SCAN+rVV10 with zero-point terms was off by 0.18 eV on average (8%), and missed our mark on the changes between like reactions (0.28 eV off, or about 100% of their mean size). On those molecules ωB97M-V (7%) and CCSD(T) (5%) met our marks. The highest step of one atom's removal didn't predict the measured activation energies of eight whole etches of Si and SiO₂, and missed our mark. Three of those, all by halogens or their atoms, had a stage for which no path to a stable product was found, and the other five were off by 0.8 eV on average (about 80%). These checks, and any counts of repeated searches, are from calculations in our DFT code, another code. The quickest 26 of 28 steps that were searched afresh in both codes had the same sort of outcome, though in one a search found only a part of the path. Their r²SCAN+rVV10 barriers and other energies differed by a mean 0.018 eV (under 2%), and by at most 0.05 eV but for two reaction energies (0.13 and 0.28 eV), whose searches probably found different products. The other 2 weren't compared. RPBE has no dispersion term, so can put a state that dispersion binds, as it does a large adsorbed molecule, far too high. The methods' agreement is therefore also counted without it."], "members": [{"member": "(NH₂)", "note": "Its own record lists a doubt. A proton is held on the way by the surface's own N, so the surface helps this path as a base or a relay would. The proton goes by way of the NH₂ on the reacting atom itself. ", "r²SCAN+rVV10": 1.31, "HSE06-D3(BJ)": 1.38, "rev-vdW-DF2": 1.37, "RPBE": 1.53}, {"member": "F", "note": "Its own record lists a doubt. In its adsorbed complex a proton is shared or has passed to a base.", "r²SCAN+rVV10": 2.02, "HSE06-D3(BJ)": 2.12, "rev-vdW-DF2": 1.97, "RPBE": 2.08}], "agreement": {"margin": 0.03, "all methods but RPBE": {"on_each_member's_sign": {"agree": 2, "disagree": 0}, "on_each_pair's_order": {"agree": 1, "disagree": 0}}, "all methods": {"on_each_member's_sign": {"agree": 2, "disagree": 0}, "on_each_pair's_order": {"agree": 1, "disagree": 0}}, "HSE06-D3(BJ) against r²SCAN+rVV10": {"on_each_member's_sign": {"agree": 2, "disagree": 0}, "on_each_pair's_order": {"agree": 1, "disagree": 0}, "mean_difference": 0.085, "mean_absolute_difference_as_percent_of_the_mean_size": 5.1, "mean_absolute_difference_in_changes_between_members_as_percent_of_their_mean_size": 4.2}, "rev-vdW-DF2 against r²SCAN+rVV10": {"on_each_member's_sign": {"agree": 2, "disagree": 0}, "on_each_pair's_order": {"agree": 1, "disagree": 0}, "mean_difference": 0.005, "mean_absolute_difference_as_percent_of_the_mean_size": 3.3, "mean_absolute_difference_in_changes_between_members_as_percent_of_their_mean_size": 15.5}, "RPBE against r²SCAN+rVV10": {"on_each_member's_sign": {"agree": 2, "disagree": 0}, "on_each_pair's_order": {"agree": 1, "disagree": 0}, "mean_difference": 0.14, "mean_absolute_difference_as_percent_of_the_mean_size": 8.4, "mean_absolute_difference_in_changes_between_members_as_percent_of_their_mean_size": 22.5}}}, {"quantity": "the saddle's energy from the gas, in eV", "methods_and_checks": ["Plane-wave PAW DFT on slabs in VASP 6.6.1, with no zero-point terms. A learned potential proposed the structures, r²SCAN+rVV10 converged them, and any other method is a single point on those. Where 17 saddles from the same search were set against experiments, mostly for small molecules on silicon and metals, r²SCAN+rVV10's energy from the gas was off by 0.38 eV on average (70% of their mean size), and too low in 16. Against seven measured activation energies of eliminations from silanes, halodisilanes and germanes in the gas, r²SCAN+rVV10 with zero-point terms was off by 0.18 eV on average (8%), and missed our mark on the changes between like reactions (0.28 eV off, or about 100% of their mean size). On those molecules ωB97M-V (7%) and CCSD(T) (5%) met our marks. The highest step of one atom's removal didn't predict the measured activation energies of eight whole etches of Si and SiO₂, and missed our mark. Three of those, all by halogens or their atoms, had a stage for which no path to a stable product was found, and the other five were off by 0.8 eV on average (about 80%). These checks, and any counts of repeated searches, are from calculations in our DFT code, another code. The quickest 26 of 28 steps that were searched afresh in both codes had the same sort of outcome, though in one a search found only a part of the path. Their r²SCAN+rVV10 barriers and other energies differed by a mean 0.018 eV (under 2%), and by at most 0.05 eV but for two reaction energies (0.13 and 0.28 eV), whose searches probably found different products. The other 2 weren't compared. RPBE has no dispersion term, so can put a state that dispersion binds, as it does a large adsorbed molecule, far too high. The methods' agreement is therefore also counted without it."], "members": [{"member": "(NH₂)", "note": "Its own record lists a doubt. A proton is held on the way by the surface's own N, so the surface helps this path as a base or a relay would. The proton goes by way of the NH₂ on the reacting atom itself. ", "r²SCAN+rVV10": 0.3, "HSE06-D3(BJ)": 0.44, "rev-vdW-DF2": 0.4, "RPBE": 0.88}, {"member": "F", "note": "Its own record lists a doubt. In its adsorbed complex a proton is shared or has passed to a base.", "r²SCAN+rVV10": 1.13, "HSE06-D3(BJ)": 1.32, "rev-vdW-DF2": 1.11, "RPBE": 1.6}], "agreement": {"margin": 0.03, "all methods but RPBE": {"on_each_member's_sign": {"agree": 2, "disagree": 0}, "on_each_pair's_order": {"agree": 1, "disagree": 0}}, "all methods": {"on_each_member's_sign": {"agree": 2, "disagree": 0}, "on_each_pair's_order": {"agree": 1, "disagree": 0}}, "HSE06-D3(BJ) against r²SCAN+rVV10": {"on_each_member's_sign": {"agree": 2, "disagree": 0}, "on_each_pair's_order": {"agree": 1, "disagree": 0}, "mean_difference": 0.165, "mean_absolute_difference_as_percent_of_the_mean_size": 23.1, "mean_absolute_difference_in_changes_between_members_as_percent_of_their_mean_size": 6.0}, "rev-vdW-DF2 against r²SCAN+rVV10": {"on_each_member's_sign": {"agree": 2, "disagree": 0}, "on_each_pair's_order": {"agree": 1, "disagree": 0}, "mean_difference": 0.04, "mean_absolute_difference_as_percent_of_the_mean_size": 8.4, "mean_absolute_difference_in_changes_between_members_as_percent_of_their_mean_size": 14.5}, "RPBE against r²SCAN+rVV10": {"on_each_member's_sign": {"agree": 2, "disagree": 0}, "on_each_pair's_order": {"agree": 1, "disagree": 0}, "mean_difference": 0.525, "mean_absolute_difference_as_percent_of_the_mean_size": 73.4, "mean_absolute_difference_in_changes_between_members_as_percent_of_their_mean_size": 13.3}}}, {"quantity": "the adsorption energy, in eV", "methods_and_checks": ["Plane-wave PAW DFT on slabs in VASP 6.6.1, with no zero-point terms. A learned potential proposed the structures, r²SCAN+rVV10 converged them, and any other method is a single point on those. Where 17 saddles from the same search were set against experiments, mostly for small molecules on silicon and metals, r²SCAN+rVV10's energy from the gas was off by 0.38 eV on average (70% of their mean size), and too low in 16. Against seven measured activation energies of eliminations from silanes, halodisilanes and germanes in the gas, r²SCAN+rVV10 with zero-point terms was off by 0.18 eV on average (8%), and missed our mark on the changes between like reactions (0.28 eV off, or about 100% of their mean size). On those molecules ωB97M-V (7%) and CCSD(T) (5%) met our marks. The highest step of one atom's removal didn't predict the measured activation energies of eight whole etches of Si and SiO₂, and missed our mark. Three of those, all by halogens or their atoms, had a stage for which no path to a stable product was found, and the other five were off by 0.8 eV on average (about 80%). These checks, and any counts of repeated searches, are from calculations in our DFT code, another code. The quickest 26 of 28 steps that were searched afresh in both codes had the same sort of outcome, though in one a search found only a part of the path. Their r²SCAN+rVV10 barriers and other energies differed by a mean 0.018 eV (under 2%), and by at most 0.05 eV but for two reaction energies (0.13 and 0.28 eV), whose searches probably found different products. The other 2 weren't compared. RPBE has no dispersion term, so can put a state that dispersion binds, as it does a large adsorbed molecule, far too high. The methods' agreement is therefore also counted without it."], "members": [{"member": "(NH₂)", "note": "Its own record lists a doubt.", "r²SCAN+rVV10": -1.01, "HSE06-D3(BJ)": -0.94, "rev-vdW-DF2": -0.97, "RPBE": -0.64}, {"member": "F", "note": "Its own record lists a doubt. In its adsorbed complex a proton is shared or has passed to a base.", "r²SCAN+rVV10": -0.89, "HSE06-D3(BJ)": -0.8, "rev-vdW-DF2": -0.86, "RPBE": -0.48}], "agreement": {"margin": 0.03, "all methods but RPBE": {"on_each_member's_sign": {"agree": 2, "disagree": 0}, "on_each_pair's_order": {"agree": 1, "disagree": 0}}, "all methods": {"on_each_member's_sign": {"agree": 2, "disagree": 0}, "on_each_pair's_order": {"agree": 1, "disagree": 0}}, "HSE06-D3(BJ) against r²SCAN+rVV10": {"on_each_member's_sign": {"agree": 2, "disagree": 0}, "on_each_pair's_order": {"agree": 1, "disagree": 0}, "mean_difference": 0.08, "mean_absolute_difference_as_percent_of_the_mean_size": 8.4, "mean_absolute_difference_in_changes_between_members_as_percent_of_their_mean_size": 16.7}, "rev-vdW-DF2 against r²SCAN+rVV10": {"on_each_member's_sign": {"agree": 2, "disagree": 0}, "on_each_pair's_order": {"agree": 1, "disagree": 0}, "mean_difference": 0.035, "mean_absolute_difference_as_percent_of_the_mean_size": 3.7, "mean_absolute_difference_in_changes_between_members_as_percent_of_their_mean_size": 8.3}, "RPBE against r²SCAN+rVV10": {"on_each_member's_sign": {"agree": 2, "disagree": 0}, "on_each_pair's_order": {"agree": 1, "disagree": 0}, "mean_difference": 0.39, "mean_absolute_difference_as_percent_of_the_mean_size": 41.1, "mean_absolute_difference_in_changes_between_members_as_percent_of_their_mean_size": 33.3}}}, {"quantity": "the reaction energy, in eV", "methods_and_checks": ["Plane-wave PAW DFT on slabs in VASP 6.6.1, with no zero-point terms. A learned potential proposed the structures, r²SCAN+rVV10 converged them, and any other method is a single point on those. Where 17 saddles from the same search were set against experiments, mostly for small molecules on silicon and metals, r²SCAN+rVV10's energy from the gas was off by 0.38 eV on average (70% of their mean size), and too low in 16. Against seven measured activation energies of eliminations from silanes, halodisilanes and germanes in the gas, r²SCAN+rVV10 with zero-point terms was off by 0.18 eV on average (8%), and missed our mark on the changes between like reactions (0.28 eV off, or about 100% of their mean size). On those molecules ωB97M-V (7%) and CCSD(T) (5%) met our marks. The highest step of one atom's removal didn't predict the measured activation energies of eight whole etches of Si and SiO₂, and missed our mark. Three of those, all by halogens or their atoms, had a stage for which no path to a stable product was found, and the other five were off by 0.8 eV on average (about 80%). These checks, and any counts of repeated searches, are from calculations in our DFT code, another code. The quickest 26 of 28 steps that were searched afresh in both codes had the same sort of outcome, though in one a search found only a part of the path. Their r²SCAN+rVV10 barriers and other energies differed by a mean 0.018 eV (under 2%), and by at most 0.05 eV but for two reaction energies (0.13 and 0.28 eV), whose searches probably found different products. The other 2 weren't compared. RPBE has no dispersion term, so can put a state that dispersion binds, as it does a large adsorbed molecule, far too high. The methods' agreement is therefore also counted without it."], "members": [{"member": "(NH₂)", "note": "Its own record lists a doubt.", "r²SCAN+rVV10": -1.29, "HSE06-D3(BJ)": -1.12, "rev-vdW-DF2": -1.09, "RPBE": -0.64}, {"member": "F", "note": "Its own record lists a doubt. In its adsorbed complex a proton is shared or has passed to a base. It's to the lowest product found, which is at another bond or site than the path. The path's own is +0.38 eV in r²SCAN+rVV10.", "r²SCAN+rVV10": -1.25, "HSE06-D3(BJ)": -1.06, "rev-vdW-DF2": -1.03, "RPBE": -0.58}], "agreement": {"margin": 0.03, "all methods but RPBE": {"on_each_member's_sign": {"agree": 2, "disagree": 0}, "on_each_pair's_order": {"agree": 1, "disagree": 0}}, "all methods": {"on_each_member's_sign": {"agree": 2, "disagree": 0}, "on_each_pair's_order": {"agree": 1, "disagree": 0}}, "HSE06-D3(BJ) against r²SCAN+rVV10": {"on_each_member's_sign": {"agree": 2, "disagree": 0}, "on_each_pair's_order": {"agree": 1, "disagree": 0}, "mean_difference": 0.18, "mean_absolute_difference_as_percent_of_the_mean_size": 14.2, "mean_absolute_difference_in_changes_between_members_as_percent_of_their_mean_size": 50.0}, "rev-vdW-DF2 against r²SCAN+rVV10": {"on_each_member's_sign": {"agree": 2, "disagree": 0}, "on_each_pair's_order": {"agree": 1, "disagree": 0}, "mean_difference": 0.21, "mean_absolute_difference_as_percent_of_the_mean_size": 16.5, "mean_absolute_difference_in_changes_between_members_as_percent_of_their_mean_size": 50.0}, "RPBE against r²SCAN+rVV10": {"on_each_member's_sign": {"agree": 2, "disagree": 0}, "on_each_pair's_order": {"agree": 1, "disagree": 0}, "mean_difference": 0.66, "mean_absolute_difference_as_percent_of_the_mean_size": 52.0, "mean_absolute_difference_in_changes_between_members_as_percent_of_their_mean_size": 50.0}}}]}